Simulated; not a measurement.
{"formula": "Y2SiO4S", "space_group": "Pbcm", "property": "band gap under pressure", "method": {"name": "r²SCAN, from cells of slightly less and more volume with the shape and atoms relaxed, at 0 K", "program": "dft", "known_error": "In our tests of r²SCAN on nine mostly stiff crystals without moments, the gap's dE/d ln V was on average 1.0 eV from the measured one and its dE/dP 7 meV per GPa, though a soft crystal's error per GPa can be many times that."}, "notes": ["The remaining notes are on the crystal's structure and ground state.", "The gap in r²SCAN is typically 20 to 30% too narrow, by our tests."], "caution": "Some of these results are doubtful; see the notes after them.", "values": {"gap_slope_with_pressure_meV_per_GPa": null, "gap_slope_with_log_volume_eV": null, "least_direct_gap_slope_with_log_volume_eV": null, "hydrostatic_bulk_modulus_GPa": null}, "structure": {"cell": {"a": 6.061, "b": 6.916, "c": 10.669}, "sites": [["Y", "4c", 0.1141, 0.25, 0], ["Y", "4d", 0.348, 0.529, 0.25], ["Si", "4c", 0.6192, 0.25, 0], ["O", "8e", 0.2184, 0.5679, 0.0289], ["O", "8e", 0.4575, 0.2383, 0.6218], ["S", "4d", 0.0353, 0.8278, 0.25]], "relaxed_in": "r²SCAN", "starting_structure": "a guess, made by putting other elements into another crystal's structure, and relaxing or resizing it with learned potentials"}, "ground_state": {"method": "r²SCAN", "program": "dft", "energy_above_hull_meV_per_atom": 0, "band_gap_eV": 3.02, "magnetic_order": "none"}, "notes_on_the_results": {"notes": ["Under pressure the structure rearranges, with atoms moving by up to 0.12 Å, so the numbers that follow may be far off, and don't count as results. With 2% less and more volume (steps of 0.02 in ln V), and the shape and atoms relaxed, the pressure changes by +2.05 and −1.79 GPa, which is a bulk modulus of 95.9 GPa. Each 1% of volume changes a by 0.49%, b by 0.21% and c by 0.30%. The r²SCAN gap changes by +122 meV when squeezed and by −77 meV when stretched. Those make no single slope. The squeezed side alone gives a dE/d ln V of −6.11 eV and the stretched side −3.83, and neither counts as a result. The least direct gap changes by +129 meV when squeezed and by −111 meV when stretched. Those make no single slope. The squeezed side alone gives a dE/d ln V of −6.45 eV and the stretched side −5.53, and neither counts as a result."]}, "run_times": {"this_property": ["r²SCAN relaxation in a fixed cell, 6 runs (32 atoms, 90 k-points): from 30 s (4 steps) to 60 s (6 steps) on 16 vCPUs (Intel Xeon), summing to 4.7 min.", "r²SCAN single point with band energies, 3 runs (32 atoms, 24 k-points, bands at 29 k-points): 14 to 25 s each on 16 vCPUs (Intel Xeon), summing to 55 s.", "Together these used 89 vCPU-minutes."]}}